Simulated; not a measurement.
{"formula": "K3AgSe2", "space_group": "R-3c", "property": "Bader charges", "method": {"name": "r²SCAN+rVV10, with Bader's analysis of the density", "program": "our DFT code", "known_error": "In our tests on over 100 crystals, our DFT code's and VASP's mean charges of an element differed by 0.01 e in the median, and by about 0.3 e at most, in perchlorates, where our DFT code's match a calculation with all the electrons."}, "notes": ["A Bader charge is not an oxidation state: in a salt it's usually smaller, and in an alloy it also counts how the atoms share the space.", "Our own script averages the atoms' charges, and gives any maximum of the density on a bond between two like atoms of a non-metal or metalloid to those atoms.", "The remaining notes are on the crystal's structure and ground state.", "r²SCAN+rVV10 puts Cu's and Ag's filled d levels too high, so such a compound's gap is typically 0.6 to 1.1 eV too narrow, and can close."], "structure": {"cell": {"a": 8.773, "c": 18.545}, "sites": [["K", "18e", 0.2819, 0, 0.25], ["Ag", "6b", 0, 0, 0], ["Se", "12c", 0, 0, 0.1321]], "relaxed_in": "r²SCAN+rVV10", "starting_structure": "a calculated one, made by putting other elements into a structure from the Materials Project or the Crystallography Open Database and relaxing it with the learned potential PET-OMat"}, "values": {"mean_charges_e": {"K": 0.79, "Ag": -0.01, "Se": -1.18}, "mean_basin_volumes_Å3": {"K": 24.1, "Ag": 35.0, "Se": 48.3}}, "ground_state": {"method": "r²SCAN+rVV10", "program": "our DFT code", "energy_above_hull_meV_per_atom": 7, "magnetic_order": "none"}, "run_times": {"this_property": ["Our DFT code, r²SCAN+rVV10 single point with Bader charges (12 atoms, 98 k-points): 34 s on 4 vCPUs (Intel Xeon)."]}}